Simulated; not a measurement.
{"formula": "Al(OH)2I·2H2O", "space_group": "C2/c", "property": "band gap", "method": {"name": "HSE06, without phonons or spin–orbit coupling, but for the values that name the coupling", "program": "dft", "known_error": "In our tests on crystals other than halides to which it gave 4 to 6 eV, HSE06 missed 14 measured band gaps by 0.4 eV on average, nearly always too narrow, and 28 edges of absorption by as much, either way."}, "notes": ["The change that spin–orbit coupling makes to the gap is from HSE06 made self-consistent with it.", "Coordinates of k are in the reciprocal axes of the conventional cell."], "structure": {"cell": {"a": 9.546, "b": 13.448, "c": 5.171, "beta": 121.73}, "sites": [["Al", "4e", 0, 0.0489, 0.25], ["O", "8f", 0.122, 0.0396, 0.6691], ["O", "8f", 0.1388, 0.1605, 0.2743], ["H", "8f", 0.0899, 0.2127, 0.1187], ["H", "8f", 0.2239, 0.072, 0.8126], ["H", "8f", 0.2454, 0.1457, 0.2997], ["I", "4e", 0, 0.6468, 0.25]], "relaxed_in": "r²SCAN+rVV10", "starting_structure": "a calculated one from the Alexandria database"}, "values": {"band_gap_eV": 5.53, "gap_type": "direct", "valence_top_at": "Γ", "conduction_bottom_at": "Γ", "least_direct_gap_eV": 5.53, "band_gap_with_spin_orbit_eV": 5.26, "least_direct_gap_with_spin_orbit_eV": 5.26}, "ground_state": {"method": "r²SCAN+rVV10", "program": "dft", "energy_above_hull_meV_per_atom": 0, "band_gap_eV": 4.86, "band_gap_with_spin_orbit_eV": 4.62, "magnetic_order": "none"}, "notes_on_the_results": {"notes": ["The valence bands are as high at a point near k = (0, 0, 0.13), to within 0.01 eV."]}, "run_times": {"this_property": ["HSE06 single point with band energies, 2 runs (24 atoms): 9 s (18 k-points, bands at 1 k-point) and 21 s (24 k-points, bands at 5 k-points) on 16 vCPUs (Intel Xeon).", "HSE06+SOC single point with band energies (24 atoms, 18 k-points, bands at 1 k-point): 2.1 min on 16 vCPUs (Intel Xeon).", "Together these used 41 vCPU-minutes."]}}